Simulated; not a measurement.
{"formula": "Al2WO6", "space_group": "P-31m", "property": "electric field gradients and quadrupole couplings", "method": {"name": "r²SCAN", "program": "dft", "known_error": "In our tests on 74 crystals, 83 quadrupole couplings of various elements lay typically 10% from the measured ones, and within 25% four times in five, though small ones can be far off."}, "notes": ["The gradients are for atoms at rest. Vzz is the tensor's principal value of largest size. A coupling is the size of eQVzz/h, for the isotope's tabulated quadrupole moment Q (Stone, IAEA, INDC(NDS)-0833, 2021).", "Spin–orbit coupling is left out, which can move the gradients at and beside W. In our tests it moved some heavy elements' by next to nothing, and Bi's in Bi₂Se₃ by over half.", "We haven't compared a gradient at W with measurement, so the known error doesn't cover it.", "The remaining notes are on the crystal's structure and ground state.", "The gap in r²SCAN is typically 20 to 30% too narrow, by our tests."], "caution": "Some of these results are doubtful; see the notes after them.", "structure": {"cell": {"a": 4.755, "c": 4.274}, "sites": [["Al", "2c", "1/3", "2/3", 0], ["W", "1b", 0, 0, 0.5], ["O", "6k", 0.331, 0, 0.2405]], "relaxed_in": "r²SCAN", "starting_structure": "a calculated one, made by putting other elements into a structure from the Materials Project or the Crystallography Open Database and relaxing it with the learned potential PET-OMat"}, "values": {"sites": {"Al": {"Vzz_1e21_V_per_m2": 0.31, "asymmetry": 0.0, "Vzz_axis": "along c", "isotope": "27Al", "quadrupole_coupling_size_MHz": 1.11, "highest_NQR_line_MHz": 0.333}, "W": {"Vzz_1e21_V_per_m2": -8.05, "asymmetry": 0.0}, "O": {"Vzz_1e21_V_per_m2": -4.17, "asymmetry": 0.86, "isotope": "17O", "quadrupole_coupling_size_MHz": 2.58, "highest_NQR_line_MHz": 0.698}}}, "ground_state": {"method": "r²SCAN", "program": "dft", "energy_above_hull_meV_per_atom": 35, "magnetic_order": "none"}, "notes_on_the_results": {"notes": ["By Löwdin's projections, Al's p orbital along the axis of Vzz holds 0.42 electrons, and the two across it 0.43 each on average. These counts move charge from anions to cations, so they compare only between sites with like neighbours, and to about 0.03 electron. In our tests an imbalance of under 0.2 electron followed the gradient poorly.", "Where the asymmetry is near 1, Vzz's sign and axis say little.", "The remaining notes are on the crystal's structure and ground state.", "Another structure of this formula, one from Alexandria in space group P4_2/mnm, lies 22 meV per atom below the crystal."]}, "run_times": {"this_property": ["r²SCAN single point with electric field gradients (9 atoms, 576 k-points): 6 s on 4 vCPUs (AMD EPYC).", "r²SCAN single point (9 atoms, 576 k-points): 6 s on 4 vCPUs (AMD EPYC).", "Together these used 48 vCPU-seconds."]}}